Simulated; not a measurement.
{"series": "Guests making the same hops into vacancies of amorphous Mo₂C: hop 1, between sites of Mo", "what_changes": "the guest", "about": "These values are gathered from the members' own records, and the series may have further members that aren't given here. A pair of members is compared in the methods that have both. The methods disagree on it if two put it in opposite orders, each by more than any stated margin, and it's otherwise too close to tell if one is within that margin. Signs are counted likewise. A percentage is null where the mean size is within the margin. Agreement between methods doesn't show that they're right.", "quantities": [{"quantity": "the energy of putting the guest on that site, against both elements, in eV", "methods_and_checks": ["Plane-wave PAW DFT, on paths that a learned potential proposed, in cells of 100 to 120 atoms that learned potentials quenched. The other methods are single points on them, and PBEsol's and RPBE's are scaled to their own volumes. This sort of host hasn't been checked. In metallic glasses, changes between guests in the main method's mean activation over the host's own atom missed those in measured activation energies of diffusion by 105% of their size. Sites differ, and one guest's barriers in one host scatter by a median 60% of their mean."], "members": [{"member": "Li", "r²SCAN": 0.56, "PBEsol": 0.63, "RPBE": 0.55}, {"member": "Be", "r²SCAN": -0.2, "PBEsol": -0.16, "RPBE": -0.22}, {"member": "B", "r²SCAN": 0.24, "PBEsol": 0.29, "RPBE": 0.22}, {"member": "Na", "r²SCAN": 2.63, "PBEsol": 2.83, "RPBE": 2.78}, {"member": "Mg", "r²SCAN": 0.72, "PBEsol": 0.83, "RPBE": 0.77}, {"member": "Al", "r²SCAN": -0.61, "PBEsol": -0.52, "RPBE": -0.55}, {"member": "Si", "r²SCAN": -0.86, "PBEsol": -1.01, "RPBE": -0.84}, {"member": "P", "r²SCAN": -1.25, "PBEsol": -1.36, "RPBE": -1.11}, {"member": "K", "r²SCAN": 5.51, "PBEsol": 5.43, "RPBE": 5.73}, {"member": "Ti", "r²SCAN": -0.82, "PBEsol": -0.73, "RPBE": -0.69}, {"member": "V", "r²SCAN": -0.57, "PBEsol": -0.46, "RPBE": -0.48}, {"member": "Cr"}, {"member": "Mn"}, {"member": "Fe"}, {"member": "Ni"}, {"member": "Cu", "r²SCAN": 0.37, "PBEsol": 0.35, "RPBE": 0.38}, {"member": "Zn", "r²SCAN": 0.13, "PBEsol": 0.17, "RPBE": 0.22}, {"member": "Ga", "r²SCAN": -0.35, "PBEsol": -0.36, "RPBE": -0.24}, {"member": "Ge", "r²SCAN": -0.29, "PBEsol": -0.43, "RPBE": -0.24}, {"member": "Y", "r²SCAN": 1.45, "PBEsol": 1.36, "RPBE": 1.45}, {"member": "Zr", "r²SCAN": -0.05, "PBEsol": -0.04, "RPBE": 0.0}, {"member": "Nb", "r²SCAN": -0.28, "PBEsol": -0.2, "RPBE": -0.22}, {"member": "Ru", "r²SCAN": 0.03, "PBEsol": 0.02, "RPBE": 0.02}, {"member": "Rh", "r²SCAN": -0.22, "PBEsol": -0.23, "RPBE": -0.21}, {"member": "Pd", "r²SCAN": 0.23, "PBEsol": 0.11, "RPBE": 0.22}, {"member": "Ag", "r²SCAN": 1.55, "PBEsol": 1.39, "RPBE": 1.53}, {"member": "In", "r²SCAN": 1.05, "PBEsol": 1.09, "RPBE": 1.28}, {"member": "Sn", "r²SCAN": 0.78, "PBEsol": 0.75, "RPBE": 0.89}, {"member": "Sb", "r²SCAN": 0.87, "PBEsol": 0.75, "RPBE": 0.93}, {"member": "La", "r²SCAN": 2.62, "PBEsol": 2.38, "RPBE": 2.59}, {"member": "Ta", "r²SCAN": -0.34, "PBEsol": -0.26, "RPBE": -0.27}, {"member": "W", "r²SCAN": 0.15, "PBEsol": 0.13, "RPBE": 0.13}, {"member": "Re", "r²SCAN": -0.01, "PBEsol": 0.02, "RPBE": 0.01}, {"member": "Ir", "r²SCAN": -0.12, "PBEsol": -0.14, "RPBE": -0.12}, {"member": "Pt", "r²SCAN": -0.35, "PBEsol": -0.36, "RPBE": -0.31}, {"member": "Au", "r²SCAN": 0.84, "PBEsol": 0.71, "RPBE": 0.83}, {"member": "Bi", "r²SCAN": 2.37, "PBEsol": 2.18, "RPBE": 2.39}]}, {"quantity": "the guest's binding to the vacancy, positive where they attract, in eV", "methods_and_checks": ["Plane-wave PAW DFT, on paths that a learned potential proposed, in cells of 100 to 120 atoms that learned potentials quenched. The other methods are single points on them, and PBEsol's and RPBE's are scaled to their own volumes. This sort of host hasn't been checked. In metallic glasses, changes between guests in the main method's mean activation over the host's own atom missed those in measured activation energies of diffusion by 105% of their size. Sites differ, and one guest's barriers in one host scatter by a median 60% of their mean."], "members": [{"member": "Li", "note": "The guest's places with and without the vacancy are 2.2 Å apart, so the difference between two sites would count as binding."}, {"member": "Be", "r²SCAN": -0.27, "PBEsol": -0.29, "RPBE": -0.31}, {"member": "B", "note": "The guest's places with and without the vacancy are 1.2 Å apart, so the difference between two sites might count as binding."}, {"member": "Na", "note": "The guest's places with and without the vacancy are 2.0 Å apart, so the difference between two sites would count as binding."}, {"member": "Mg", "note": "The pair falls from its start with hardly any barrier, so that is no resting place."}, {"member": "Al", "r²SCAN": 0.01, "PBEsol": 0.05, "RPBE": -0.01}, {"member": "Si", "r²SCAN": -0.14, "PBEsol": -0.16, "RPBE": -0.2}, {"member": "P", "note": "Its record lists a doubt.", "r²SCAN": -0.56, "PBEsol": -0.56, "RPBE": -0.55}, {"member": "K", "note": "The guest's places with and without the vacancy are 2.1 Å apart, so the difference between two sites would count as binding."}, {"member": "Ti", "note": "The guest's places with and without the vacancy are 1.4 Å apart, so the difference between two sites might count as binding."}, {"member": "V", "r²SCAN": -0.14, "PBEsol": -0.18, "RPBE": -0.13}, {"member": "Cr"}, {"member": "Mn"}, {"member": "Fe"}, {"member": "Ni"}, {"member": "Cu", "note": "Its record lists a doubt.", "r²SCAN": -0.05, "PBEsol": -0.07, "RPBE": -0.05}, {"member": "Zn", "r²SCAN": 0.02, "PBEsol": 0.02, "RPBE": 0.02}, {"member": "Ga", "r²SCAN": 0.0, "PBEsol": 0.01, "RPBE": -0.02}, {"member": "Ge", "r²SCAN": -0.05, "PBEsol": -0.05, "RPBE": -0.09}, {"member": "Y", "note": "The guest's places with and without the vacancy are 2.0 Å apart, so the difference between two sites would count as binding."}, {"member": "Zr", "note": "The guest's places with and without the vacancy are 2.1 Å apart, so the difference between two sites would count as binding."}, {"member": "Nb", "note": "The guest's places with and without the vacancy are 1.4 Å apart, so the difference between two sites might count as binding."}, {"member": "Ru", "r²SCAN": 0.08, "PBEsol": 0.04, "RPBE": 0.07}, {"member": "Rh", "r²SCAN": 0.18, "PBEsol": 0.15, "RPBE": 0.16}, {"member": "Pd", "note": "Its record lists a doubt.", "r²SCAN": 0.31, "PBEsol": 0.28, "RPBE": 0.28}, {"member": "Ag", "r²SCAN": 0.44, "PBEsol": 0.41, "RPBE": 0.41}, {"member": "In", "r²SCAN": 0.54, "PBEsol": 0.56, "RPBE": 0.52}, {"member": "Sn", "r²SCAN": 0.46, "PBEsol": 0.5, "RPBE": 0.44}, {"member": "Sb", "r²SCAN": 0.44, "PBEsol": 0.48, "RPBE": 0.42}, {"member": "La", "note": "The guest's places with and without the vacancy are 2.2 Å apart, so the difference between two sites would count as binding."}, {"member": "Ta", "note": "The pair falls from its start with hardly any barrier, so that is no resting place."}, {"member": "W", "r²SCAN": -0.05, "PBEsol": -0.03, "RPBE": -0.02}, {"member": "Re", "r²SCAN": -0.03, "PBEsol": -0.03, "RPBE": 0.0}, {"member": "Ir", "r²SCAN": 0.36, "PBEsol": 0.3, "RPBE": 0.32}, {"member": "Pt", "r²SCAN": 0.27, "PBEsol": 0.27, "RPBE": 0.25}, {"member": "Au", "r²SCAN": 0.38, "PBEsol": 0.38, "RPBE": 0.35}, {"member": "Bi", "r²SCAN": 0.97, "PBEsol": 1.0, "RPBE": 0.94}]}, {"quantity": "the hop's barrier, in eV", "methods_and_checks": ["Plane-wave PAW DFT, on paths that a learned potential proposed, in cells of 100 to 120 atoms that learned potentials quenched. The other methods are single points on them, and PBEsol's and RPBE's are scaled to their own volumes. This sort of host hasn't been checked. In metallic glasses, changes between guests in the main method's mean activation over the host's own atom missed those in measured activation energies of diffusion by 105% of their size. Sites differ, and one guest's barriers in one host scatter by a median 60% of their mean."], "members": [{"member": "Li", "note": "From both sites the guest relaxed to within 1 Å of one place, so it makes no hop between them."}, {"member": "Be", "r²SCAN": 0.9, "PBEsol": 0.82, "RPBE": 0.88}, {"member": "B", "note": "Its record lists a doubt.", "r²SCAN": 1.11, "PBEsol": 1.07, "RPBE": 1.07}, {"member": "Na", "note": "From both sites the guest relaxed to within 1 Å of one place, so it makes no hop between them."}, {"member": "Mg", "note": "The guest hardly rests at its start, as its path rises by under 0.05 eV, on the band or in the single points."}, {"member": "Al", "note": "From both sites the guest relaxed to within 1 Å of one place, so it makes no hop between them."}, {"member": "Si", "note": "From both sites the guest relaxed to within 1 Å of one place, so it makes no hop between them."}, {"member": "P", "note": "Its record lists a doubt.", "r²SCAN": 1.15, "PBEsol": 1.05, "RPBE": 1.1}, {"member": "K", "note": "From both sites the guest relaxed to within 1 Å of one place, so it makes no hop between them."}, {"member": "Ti", "note": "From both sites the guest relaxed to within 1 Å of one place, so it makes no hop between them."}, {"member": "V", "r²SCAN": 0.2, "PBEsol": 0.13, "RPBE": 0.22}, {"member": "Cr"}, {"member": "Mn"}, {"member": "Fe"}, {"member": "Ni"}, {"member": "Cu", "note": "Its record lists a doubt.", "r²SCAN": 0.66, "PBEsol": 0.67, "RPBE": 0.63}, {"member": "Zn", "note": "From both sites the guest relaxed to within 1 Å of one place, so it makes no hop between them."}, {"member": "Ga", "note": "From both sites the guest relaxed to within 1 Å of one place, so it makes no hop between them."}, {"member": "Ge", "note": "From both sites the guest relaxed to within 1 Å of one place, so it makes no hop between them."}, {"member": "Y", "note": "From both sites the guest relaxed to within 1 Å of one place, so it makes no hop between them."}, {"member": "Zr", "note": "From both sites the guest relaxed to within 1 Å of one place, so it makes no hop between them."}, {"member": "Nb", "note": "From both sites the guest relaxed to within 1 Å of one place, so it makes no hop between them."}, {"member": "Mo", "r²SCAN": 0.32, "PBEsol": 0.25, "RPBE": 0.34}, {"member": "Ru", "r²SCAN": 0.69, "PBEsol": 0.65, "RPBE": 0.72}, {"member": "Rh", "r²SCAN": 0.64, "PBEsol": 0.64, "RPBE": 0.65}, {"member": "Pd", "note": "Its record lists a doubt.", "r²SCAN": 0.48, "PBEsol": 0.56, "RPBE": 0.5}, {"member": "Ag", "note": "From both sites the guest relaxed to within 1 Å of one place, so it makes no hop between them."}, {"member": "In", "note": "From both sites the guest relaxed to within 1 Å of one place, so it makes no hop between them."}, {"member": "Sn", "note": "From both sites the guest relaxed to within 1 Å of one place, so it makes no hop between them."}, {"member": "Sb", "note": "From both sites the guest relaxed to within 1 Å of one place, so it makes no hop between them."}, {"member": "La", "note": "From both sites the guest relaxed to within 1 Å of one place, so it makes no hop between them."}, {"member": "Ta", "note": "The guest hardly rests at its start, as its path rises by under 0.05 eV, on the band or in the single points."}, {"member": "W", "r²SCAN": 0.42, "PBEsol": 0.29, "RPBE": 0.39}, {"member": "Re", "r²SCAN": 0.91, "PBEsol": 0.77, "RPBE": 0.89}, {"member": "Ir", "r²SCAN": 1.0, "PBEsol": 0.93, "RPBE": 0.98}, {"member": "Pt", "r²SCAN": 0.87, "PBEsol": 0.88, "RPBE": 0.87}, {"member": "Au", "note": "From both sites the guest relaxed to within 1 Å of one place, so it makes no hop between them."}, {"member": "Bi", "note": "From both sites the guest relaxed to within 1 Å of one place, so it makes no hop between them."}]}, {"quantity": "the energy of forming the vacancy beside the guest and making the hop, over that for the host's own atom, in eV", "methods_and_checks": ["Plane-wave PAW DFT, on paths that a learned potential proposed, in cells of 100 to 120 atoms that learned potentials quenched. The other methods are single points on them, and PBEsol's and RPBE's are scaled to their own volumes. This sort of host hasn't been checked. In metallic glasses, changes between guests in the main method's mean activation over the host's own atom missed those in measured activation energies of diffusion by 105% of their size. Sites differ, and one guest's barriers in one host scatter by a median 60% of their mean."], "members": [{"member": "Li", "note": "From both sites the guest relaxed to within 1 Å of one place, so it makes no hop between them."}, {"member": "Be", "r²SCAN": 0.86, "PBEsol": 0.87, "RPBE": 0.85}, {"member": "B", "note": "The guest's places with and without the vacancy are 1.2 Å apart, so the difference between two sites might count as binding."}, {"member": "Na", "note": "From both sites the guest relaxed to within 1 Å of one place, so it makes no hop between them."}, {"member": "Mg", "note": "The guest hardly rests at its start, as its path rises by under 0.05 eV, on the band or in the single points."}, {"member": "Al", "note": "From both sites the guest relaxed to within 1 Å of one place, so it makes no hop between them."}, {"member": "Si", "note": "From both sites the guest relaxed to within 1 Å of one place, so it makes no hop between them."}, {"member": "P", "note": "Its record lists a doubt.", "r²SCAN": 1.4, "PBEsol": 1.36, "RPBE": 1.31}, {"member": "K", "note": "From both sites the guest relaxed to within 1 Å of one place, so it makes no hop between them."}, {"member": "Ti", "note": "From both sites the guest relaxed to within 1 Å of one place, so it makes no hop between them."}, {"member": "V", "r²SCAN": 0.03, "PBEsol": 0.06, "RPBE": 0.01}, {"member": "Cr"}, {"member": "Mn"}, {"member": "Fe"}, {"member": "Ni"}, {"member": "Cu", "note": "Its record lists a doubt.", "r²SCAN": 0.4, "PBEsol": 0.5, "RPBE": 0.34}, {"member": "Zn", "note": "From both sites the guest relaxed to within 1 Å of one place, so it makes no hop between them."}, {"member": "Ga", "note": "From both sites the guest relaxed to within 1 Å of one place, so it makes no hop between them."}, {"member": "Ge", "note": "From both sites the guest relaxed to within 1 Å of one place, so it makes no hop between them."}, {"member": "Y", "note": "From both sites the guest relaxed to within 1 Å of one place, so it makes no hop between them."}, {"member": "Zr", "note": "From both sites the guest relaxed to within 1 Å of one place, so it makes no hop between them."}, {"member": "Nb", "note": "From both sites the guest relaxed to within 1 Å of one place, so it makes no hop between them."}, {"member": "Ru", "r²SCAN": 0.3, "PBEsol": 0.37, "RPBE": 0.31}, {"member": "Rh", "r²SCAN": 0.15, "PBEsol": 0.25, "RPBE": 0.16}, {"member": "Pd", "note": "Its record lists a doubt.", "r²SCAN": -0.14, "PBEsol": 0.03, "RPBE": -0.12}, {"member": "Ag", "note": "From both sites the guest relaxed to within 1 Å of one place, so it makes no hop between them."}, {"member": "In", "note": "From both sites the guest relaxed to within 1 Å of one place, so it makes no hop between them."}, {"member": "Sn", "note": "From both sites the guest relaxed to within 1 Å of one place, so it makes no hop between them."}, {"member": "Sb", "note": "From both sites the guest relaxed to within 1 Å of one place, so it makes no hop between them."}, {"member": "La", "note": "From both sites the guest relaxed to within 1 Å of one place, so it makes no hop between them."}, {"member": "Ta", "note": "The guest hardly rests at its start, as its path rises by under 0.05 eV, on the band or in the single points."}, {"member": "W", "r²SCAN": 0.15, "PBEsol": 0.07, "RPBE": 0.08}, {"member": "Re", "r²SCAN": 0.63, "PBEsol": 0.55, "RPBE": 0.56}, {"member": "Ir", "r²SCAN": 0.32, "PBEsol": 0.38, "RPBE": 0.32}, {"member": "Pt", "r²SCAN": 0.29, "PBEsol": 0.37, "RPBE": 0.28}, {"member": "Au", "note": "From both sites the guest relaxed to within 1 Å of one place, so it makes no hop between them."}, {"member": "Bi", "note": "From both sites the guest relaxed to within 1 Å of one place, so it makes no hop between them."}]}]}